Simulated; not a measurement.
{"formula": "Na14Cd2O9", "space_group": "P-3", "property": "point defect", "of": {"defect": "Co on Cd's site"}, "method": {"name": "HSE06 supercell at one k-point, with the atoms held where r²SCAN left them after a search in PBEsol, and corrected for its size", "program": "VASP 6.6.1, with our DFT code for the band gap and the permittivities, and pydefect 0.10.1 for the correction", "known_error": "Twelve levels of V to Ni in five semiconductors, none an oxide or halide, lay 0.2 eV too near the valence band on average and up to 0.75."}, "notes": ["Charges from +3 to −1 were calculated, in a supercell of 75 atoms whose images lie 11.5 Å apart. There, at one mean-value k-point, away from Γ, VASP relaxed 24 defect structures with PBEsol, and then, with r²SCAN, the best at each charge that the defect held. A relaxation stops, often at its first step in the second functional, once it is predicted to gain under 4 meV more in the first or 8 meV in the second, and that gain is counted. One that runs out of steps may have up to 50 meV left. The size correction (after Kumagai and Oba) uses a static permittivity of 6.6 to 7.7 by axis.", "VASP then ran HSE06 on five of the defect's structures and on the perfect cell, with the atoms held. Those are the states that were stable in r²SCAN or might become so, with any other spin that lay lowest in PBEsol but that neither of the two could hold, and the hybrid hasn't tested any other charge. The valence-band top is the perfect cell's highest level, moved by r²SCAN's step from its k-point to the true top, and the gap of 2.9 eV is HSE06's by our DFT code.", "Only the nearest neighbours are listed, so longer bonds may be left out.", "The remaining notes are on the crystal's structure and ground state.", "The gap of an oxide of Zn, Cd, In or tetravalent Sn in r²SCAN is often half the real one."], "caution": "Some of these results are doubtful; see the notes after them.", "structure": {"cell": {"a": 6.728, "c": 9.374}, "sites": [["Na", "2c", 0, 0, 0.2539], ["Na", "6g", 0.0411, 0.3583, 0.0922], ["Na", "6g", 0.0609, 0.6867, 0.4094], ["Cd", "2d", "1/3", "2/3", 0.7403], ["O", "1a", 0, 0, 0], ["O", "2d", "1/3", "2/3", 0.9753], ["O", "6g", 0.0388, 0.6947, 0.6598]], "relaxed_in": "r²SCAN", "starting_structure": "a calculated one from the Materials Project"}, "values": {"host_band_gap_eV": 2.89, "stable_charges": [2, 1, 0], "transition_levels": [{"charges": "+2/+1", "above_valence_band_eV": 0.13, "below_conduction_band_eV": 2.75}, {"charges": "+1/0", "above_valence_band_eV": 1.71, "below_conduction_band_eV": 1.18}]}, "ground_state": {"method": "r²SCAN", "program": "our DFT code", "energy_above_hull_meV_per_atom": 2, "magnetic_order": "none"}, "notes_on_the_results": {"notes": ["As the Fermi level rises through the gap, the defect's charge goes from +2 to +1, then 0. (+2/+1) lies 0.13 eV above the valence-band top and 2.75 eV below the conduction-band bottom. (+1/0) lies 1.71 eV above the valence-band top and 1.18 eV below the conduction-band bottom. No negative state was found to be stable in the gap.", "Counting from the valence-band top, the study from r²SCAN's energies, in the same gap, has (+2/+1) at 0.67 eV; (+1/0) at 2.06 eV.", "At a charge of +1, with four unpaired electrons and 79% of the atoms' spin on one Co, it has 4 O at 1.91 Å, where Cd had 4 O at 2.21 Å. At a charge of 0, with three unpaired electrons and 92% of the atoms' spin on one Co, it has 4 O at 2.05 Å, where Cd had 4 O at 2.21 Å. At a charge of +2, with five unpaired electrons and 67% of the atoms' spin on one Co, it has 4 O at 1.83 Å, where Cd had 4 O at 2.21 Å.", "In HSE06 some of the charge is in a band at a charge of +3 and −1, so those are left out.", "Where Co has a partly filled d or f shell, its levels are less sure, since its structures and spins come from semilocal functionals, and a hybrid too can misplace such a shell. That near the valence-band top, and at so high a charge, (+2/+1) may not lie in the gap at all, given the error of the correction for the cell's size.", "In the study in r²SCAN, the last hole at a charge of +2 is bound hardly more deeply, if at all, than one that traps itself in the perfect crystal, which gains 0.66 eV with its self-interaction avoided. So it may belong or pass to the host, and that charge may not be stable. HSE06 often makes so wide a gap too narrow, by a few tenths of an eV or, in the widest, by over 2 eV, so levels may lie further from one edge or both than is given, and one just inside the true gap may be missed."]}, "run_times": {"this_property": ["Our DFT code, r²SCAN single point (25 atoms, 24 k-points): 13 s on 4 vCPUs (AMD EPYC).", "Our DFT code, HSE06 single point (25 atoms, 24 k-points): 55 s on 16 vCPUs (AMD EPYC).", "Our DFT code, r²SCAN single point with band energies (25 atoms, 48 k-points, bands at 4 k-points): 16 s on 4 vCPUs (AMD EPYC).", "Our DFT code, r²SCAN DFPT Γ-point phonons, permittivity and Born charges with their ground state (25 atoms, 48 k-points, further k-points of its own for the field's response): 73 s on 16 vCPUs (AMD EPYC).", "pydefect, finite-size charge corrections, 30 runs: 2 to 4 s each on 4 vCPUs, summing to 76 s.", "Its runs, timed or not, include those on the perfect crystal, and the semilocal search for the defect's structures."]}}